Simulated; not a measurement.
{"formula": "C10H19Br2N3", "space_group": "P2_1", "property": "band gap under pressure", "method": {"name": "r²SCAN+rVV10, from cells of slightly less and more volume with the shape and atoms relaxed, at 0 K", "program": "dft", "known_error": "In our tests of r²SCAN on nine mostly stiff crystals without moments, the gap's dE/d ln V was on average 1.0 eV from the measured one and its dE/dP 7 meV per GPa, though a soft crystal's error per GPa can be many times that."}, "notes": ["Its molecules, chains or layers are only weakly bound to one another, so the modulus, and any slope per GPa, is rough.", "The remaining notes are on the crystal's structure and ground state.", "In a crystal of molecules, the gap in r²SCAN+rVV10 was typically 35 to 45% narrower than by G₀W₀ in our tests."], "caution": "Some of these results are doubtful; see the notes after them.", "structure": {"cell": {"a": 5.82, "b": 12.429, "c": 9.55, "beta": 99.17}, "sites": [["C", "2a", 0.0091, 0, 0.0607], ["C", "2a", 0.0467, 0.1324, 0.2479], ["C", "2a", 0.0821, 0.5838, 0.8733], ["C", "2a", 0.2343, 0.9626, 0.1132], ["C", "2a", 0.2504, 0.6576, 0.2977], ["C", "2a", 0.3561, 0.0115, 0.2294], ["C", "2a", 0.3545, 0.1034, 0.5628], ["C", "2a", 0.4015, 0.1367, 0.826], ["C", "2a", 0.4093, 0.1432, 0.4208], ["C", "2a", 0.4854, 0.1672, 0.6879], ["H", "2a", 0.0527, 0.2607, 0.3873], ["H", "2a", 0.0931, 0.4621, 0.0311], ["H", "2a", 0.1929, 0.7469, 0.7373], ["H", "2a", 0.1693, 0.7054, 0.2071], ["H", "2a", 0.1676, 0.1099, 0.5645], ["H", "2a", 0.1831, 0.6877, 0.3907], ["H", "2a", 0.1925, 0.5742, 0.279], ["H", "2a", 0.254, 0.6158, 0.911], ["H", "2a", 0.212, 0.1393, 0.8149], ["H", "2a", 0.2694, 0.9429, 0.5205], ["H", "2a", 0.3151, 0.8988, 0.061], ["H", "2a", 0.3885, 0.2304, 0.4136], ["H", "2a", 0.4103, 0.6258, 0.5888], ["H", "2a", 0.4589, 0.0561, 0.862], ["H", "2a", 0.4282, 0.9561, 0.6799], ["H", "2a", 0.4357, 0.2511, 0.6644], ["H", "2a", 0.4689, 0.1936, 0.9096], ["H", "2a", 0.4387, 0.4653, 0.4606], ["H", "2a", 0.5318, 0.9883, 0.2748], ["N", "2a", 0.0444, 0.7118, 0.6845], ["N", "2a", 0.2645, 0.0942, 0.2969], ["N", "2a", 0.4081, 0.9855, 0.5762], ["Br", "2a", 0.1162, 0.4076, 0.5503], ["Br", "2a", 0.4636, 0.3276, 0.1531]], "relaxed_in": "r²SCAN+rVV10", "starting_structure": "a measured one from the Crystallography Open Database"}, "values": {"gap_slope_with_pressure_meV_per_GPa": null, "gap_slope_with_log_volume_eV": null, "least_direct_gap_slope_with_log_volume_eV": -0.68, "hydrostatic_bulk_modulus_GPa": 12.2}, "ground_state": {"method": "r²SCAN+rVV10", "program": "dft", "energy_above_hull_meV_per_atom": 118, "band_gap_eV": 3.32, "magnetic_order": "none"}, "notes_on_the_results": {"notes": ["With 2% less and more volume (steps of 0.02 in ln V), and the shape and atoms relaxed, the pressure changes by +0.26 and −0.23 GPa, which is a bulk modulus of 12.2 GPa. Each 1% of volume changes a by 0.26%, b by 0.62% and c by 0.10%, and the angles too.", "The r²SCAN+rVV10 gap changes by +6 meV when squeezed and by −14 meV when stretched. Those make no single slope, as the top of the valence bands moves to another k-point when stretched. The squeezed side alone gives a dE/d ln V of −0.31 eV and the stretched side −0.71, and neither counts as a result.", "The least direct gap changes by +12 meV when squeezed and by −16 meV when stretched, so its dE/d ln V is −0.68 eV and its dE/dP is 55.9 meV per GPa.", "A slope of under 1 eV in the volume is within the method's error, so even its sign is unsure."]}, "run_times": {"this_property": ["r²SCAN+rVV10 relaxation in a fixed cell, 9 runs (68 atoms, 60 k-points): from 55 s (1 step) to 4.2 min (9 steps) on 16 vCPUs (Intel Xeon), summing to 23 min.", "r²SCAN+rVV10 single point with band energies, 3 runs (68 atoms, 20 k-points, bands at 36 k-points): 14 to 35 s each on 16 vCPUs, summing to 83 s.", "Together these used 6.5 vCPU-hours."]}}